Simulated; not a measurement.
{"formula": "LaFe2GeSi", "space_group": "I4mm", "property": "relaxed structure and formation energy", "method": {"name": "r²SCAN", "program": "dft", "known_error": "On magnetic metals in our tests, it missed measured formation enthalpies by 0.08 eV per atom and volumes by 2% on average. Its competing phases and elements may have used any of our builds. Put on one zero, their energies agreed within 0.13 meV per atom in nine of ten, but about one magnetic run in fifty ended in another state."}, "notes": ["The hull is built from a list of measured and predicted phases of these elements, in the same method. Most of those were relaxed by a learned potential and then loosely by DFT, which in a few left the potential's cell as it was.", "In our tests the cohesive energies of 22 transition metals missed by 0.4 eV per atom on average, and a compound carries its elements' errors in proportion.", "The states at the Fermi level are averaged over about 0.1 eV.", "Our list of phases has no other structure of this formula, so none was compared.", "r²SCAN puts the magnetic metals Cr, Fe and Co too low in energy beside many of their compounds, so one that has been made can seem unstable, most of all where that element is among its competing phases. In our tests, the formation energies of CoSb, Co₂P, Zr₂Co, HfCo₂, FeGe, FeSi and Cr₃Si lay about 0.1 to 0.2 eV per atom above measured ones, but those of Pt's alloys with Cr or Fe (CrPt₃, FePt, FePt₃ and Fe₃Pt) lay about as far below.", "r²SCAN can give a metal moments that are too large, or that the real one lacks, and can choose the wrong order."], "structure": {"cell": {"a": 4.055, "c": 10.778}, "sites": [["La", "2a", 0, 0, 0], ["Fe", "4b", 0, 0.5, 0.244], ["Ge", "2a", 0, 0, 0.3791], ["Si", "2a", 0, 0, 0.6214]], "relaxed_in": "r²SCAN", "before_relaxation": {"source": "a guess, made by putting other elements into a known structure and scaling its cell", "space_group": "I4mm", "cell": {"a": 3.95, "c": 10.767}, "sites": [["La", "2a", 0, 0, 0], ["Fe", "4b", 0, 0.5, 0.2436], ["Ge", "2a", 0, 0, 0.3811], ["Si", "2a", 0, 0, 0.6199]]}}, "values": {"formation_energy_eV_per_atom": -0.459, "energy_above_hull_meV_per_atom": 72, "cohesive_energy_eV_per_atom": 4.82, "band_gap_eV": 0.0, "states_at_fermi_level_per_eV_per_atom": 0.43, "unenhanced_sommerfeld_coefficient_mJ_per_K2_per_mol_of_atoms": 1.01, "density_g_per_cm3": 6.58, "volume_Å3_per_atom": 17.72, "magnetic_order": "ferromagnetic", "kind_of_order_is_decided_in_this_method": true, "net_moment_μB_per_formula_unit": 5.26, "dimensions_of_bonding": 3, "is_polar": true, "nearest_neighbours_Å": {"Fe–Si": 2.42, "Fe–Ge": 2.5, "La–Ge": 3.15}, "neighbours": {"La": "4 Ge at 3.15 Å, 4 Si at 3.15 Å and 8 Fe (4 at 3.32 and 4 at 3.42 Å)", "Fe": "2 Si at 2.42 Å, 2 Ge at 2.50 Å, 4 Fe at 2.87 Å and 4 La (2 at 3.32 and 2 at 3.42 Å)", "Ge": "4 Fe at 2.50 Å, 1 Si at 2.61 Å and 4 La at 3.15 Å", "Si": "4 Fe at 2.42 Å, 1 Ge at 2.61 Å and 4 La at 3.15 Å"}, "lowest_mixture_of_other_formulas": [{"formula": "LaFe3Si2", "space_group": "P6_3/mmc", "share_of_atoms": 0.4, "formation_energy_eV_per_atom": -0.456, "structure_is_from": "Alexandria"}, {"formula": "Fe3Si", "space_group": "Pm-3n", "share_of_atoms": 0.267, "formation_energy_eV_per_atom": -0.217, "structure_is_from": "our own calculations"}, {"formula": "La3Ge5", "space_group": "Fdd2", "share_of_atoms": 0.267, "formation_energy_eV_per_atom": -0.855, "structure_is_from": "the Materials Project"}, {"formula": "LaGe", "space_group": "Cmcm", "share_of_atoms": 0.067, "formation_energy_eV_per_atom": -0.942, "structure_is_from": "the Materials Project"}], "energy_above_that_mixture_meV_per_atom": 72}, "notes_on_the_results": {"notes": ["DFT reaches this structure both by itself and after a learned potential has taken the relaxation's first steps. No distortion of lower symmetry was looked for, except any that an order of spins or orbitals brings, so the crystal may be unstable against one.", "The formation energy is relative to double hcp La, ferromagnetic bcc Fe, diamond Ge and diamond Si.", "The Fe₃Si in the mixture lies 15 meV per atom below a measured form, which is in space group Fm-3m (COD 9015475)."]}, "run_times": {"relaxation_and_ground_state": ["The learned potential PET-OMat, first guess at the structure, which DFT may not use (5 atoms): 7 s on 4 vCPUs (Intel Xeon).", "r²SCAN single point, 10 runs: from 7 s (5 atoms, 512 k-points, light settings) to 23 s (5 atoms, 972 k-points, spin-polarised) on 4 vCPUs (AMD EPYC), summing to 2.5 min.", "r²SCAN single point, 6 runs (spin-polarised): from 10 s (10 atoms, 560 k-points) to 22 s (20 atoms, 128 k-points, light settings) on 16 vCPUs (AMD EPYC), summing to 1.8 min.", "r²SCAN relaxation, 4 runs (5 atoms): from 9 s (512 k-points, 2 steps) to 31 s (512 k-points, spin-polarised, 8 steps) on 4 vCPUs (AMD EPYC), summing to 73 s.", "r²SCAN relaxation, 5 runs (spin-polarised): from 8 s (5 atoms, 512 k-points, 2 steps) to 33 s (20 atoms, 128 k-points, 4 steps) on 16 vCPUs (AMD EPYC), summing to 1.7 min.", "r²SCAN single point (5 atoms, 512 k-points, spin-polarised, light settings): 33 s on 4 vCPUs (AMD EPYC).", "r²SCAN single point with band energies (5 atoms, 972 k-points, bands at 210 k-points, spin-polarised): 14 s on 16 vCPUs (AMD EPYC).", "Together these used 77 vCPU-minutes."]}}